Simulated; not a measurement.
{"formula": "BaRh4Si4", "space_group": "I4/m", "property": "plasma frequency and Fermi velocity", "method": {"name": "r²SCAN", "program": "The DFT code and BoltzTraP2 26.3.1", "known_error": "In our tests on 28 metals, its plasma frequencies missed the measured ones by 13% in the median and were mostly too high, most of all in the magnets Fe and FeSn, at 1.7 and 2.6 times the measured."}, "notes": ["BoltzTraP2 interpolated the bands from 181 irreducible k-points. The sums over the Fermi surface are at 300 K, without spin–orbit coupling. The plasma frequency is Drude's, unscreened. All electrons are taken to have one mean free path λ, which isn't calculated. Correlations that make electrons heavier are left out."], "values": {"plasma_frequency_eV": 3.26, "rms_fermi_velocity_1e5_m_per_s": 4.34, "resistivity_times_mean_free_path_1e-16_ohm_m2": 21.7, "lowest_plasma_frequency_eV": 2.63, "highest_plasma_frequency_eV": 4.25, "resistivity_times_mean_free_path_along_best_axis_1e-16_ohm_m2": 14.2, "resistivity_times_mean_free_path_along_worst_axis_1e-16_ohm_m2": 29.4}, "structure": {"cell": {"a": 8.724, "c": 4.12}, "sites": [["Ba", "2a", 0, 0, 0], ["Rh", "8h", 0.1448, 0.4105, 0], ["Si", "8h", 0.2197, 0.666, 0]], "relaxed_in": "r²SCAN", "starting_structure": "a calculated one from the Alexandria database"}, "ground_state": {"method": "r²SCAN", "program": "dft", "energy_above_hull_meV_per_atom": 50, "magnetic_order": "none"}, "notes_on_the_results": {"notes": ["The plasma frequency is 2.63 eV in the ab plane and 4.25 along c, with a root mean square of 3.26. On their own k-mesh, these sums have 0.38 states per eV and atom at the Fermi level.", "The resistivity times λ is 29.4 × 10⁻¹⁶ Ω m² in the ab plane and 14.2 along c, with a harmonic mean of 21.7."]}, "run_times": {"this_property": ["r²SCAN single point with band energies (9 atoms, 320 k-points, bands at 96 k-points): 17 s on 4 vCPUs (AMD EPYC).", "r²SCAN single point with band energies, 2 runs (9 atoms, 320 k-points): 9 s (bands at 181 k-points) and 13 s (bands at 320 k-points) on 16 vCPUs (AMD EPYC).", "BoltzTraP2, band interpolation and Boltzmann transport, 2 runs (9 atoms, 5 bands): 3 s (96 irreducible k-points) and 3 s (181 irreducible k-points) on 4 vCPUs (AMD EPYC).", "Together these used 7.4 vCPU-minutes."]}}